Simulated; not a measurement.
{"material": "amorphous SiO₂/largely crystalline HfO₂ with an oxide layer of 50% Na and 50% Nb", "family": "dipole layers between amorphous silica and largely crystalline hafnia", "design": {"dopant": "Na", "codopant": "Nb", "share": 50}, "added_cations_1e14_per_cm2": {"Na": 3.63, "Nb": 3.63}, "method": "Learned potentials made this structure. NEP89 quenched the two films, and PET-MAD relaxed them, and then, with every mass set to 25 u, melted the middle of the stack at 5000 K, held it at 3200 K for 4.5 ps, cooled it to 1400 K in 9 ps and then to 100 K, and relaxed it. r²SCAN at 500 eV (PAW, Γ point, dipole correction) then relaxed it for up to 12 steps, towards 0.12 eV/Å. Atoms tagged 0 stayed where the potentials put them, and those tagged 2 moved as one body. The undoped stacks' and crystalline oxides' values were calculated beforehand in the DFT code, with the same PAW files. A threshold shift is the vacuum step of a blank, which is the same stack with a layer of HfO₂, less this stack's.", "check_against_measurements": "This method missed its check: for six elements, differences between mean shifts were 0.32 V off, where 0.25 was allowed and predicting no change gives 0.44. That supports a large change's direction, and not its size. The other quantities are unchecked. No measured shift was compared for Na. No measured shift was compared for Nb.", "limits": "There is no silicon channel, gate metal or fixed charge, and the layer was put at the interface by hand. The potentials have no explicit long-range electrostatics. PET-MAD's energies favour large dipoles more than r²SCAN's do, so it probably exaggerates differences between layers. The slab's free faces can set its gap. The melt's height is fixed by an assumed volume for each oxide, which the added thickness mostly repeats.", "note": "This is one small glass. Its step scatters from glass to glass by 0.6 to 1.2 V, depending on the layer, so only the mean of many is a prediction. A state's shares are as the DFT code divides it among the atoms, and another division would give other shares.", "zero_of_the_shifts": "The blank only adds HfO₂ to HfO₂, which should shift nothing, yet its vacuum step lies 0.26 ± 0.05 V from that of the stack with no layer, for an unknown cause. So the zero of these shifts is unsure by about that much, and those from the blank were mostly more negative than the measured ones.", "threshold_shift_of_all_cells_V": {"mean": -1.181, "standard_error": 0.086, "cells": 126, "mean_from_the_stack_with_no_layer": -0.92}, "r2SCAN": {"vacuum_step_hafnia_less_silica_eV": 0.675, "slab_gap_eV": 3.64, "highest_filled_state_shares": {"O": 0.96, "Si": 0.0, "Hf": 0.02, "Nb": 0.01, "Na": 0.01}, "lowest_empty_state_shares": {"O": 0.6, "Si": 0.22, "Hf": 0.02, "Nb": 0.13, "Na": 0.02}, "threshold_shift_V": -2.516, "largest_force_left_eV_per_angstrom": 0.098, "dopants": {"Na": {"effective_coordination_number": 5.07, "oxygen_bond_angstrom": 2.449, "share_of_its_oxygens_on_Si": 0.45, "share_of_its_oxygens_on_Hf": 0.41}, "Nb": {"effective_coordination_number": 4.71, "oxygen_bond_angstrom": 1.926, "share_of_its_oxygens_on_Si": 0.15, "share_of_its_oxygens_on_Hf": 0.7}}, "Si_O_Si_bridges": 45, "oxygens_on_one_Si": 6, "O_O_bonds": 0}, "structure_from_the_learned_potentials": {"cell_angstrom": [10.5, 10.5, 29.0], "elements": "O Si O Si O O Si Si O Si O Si O O O O Si O O O O Si Si O O O Si O O O O O Si O O O O Si O O O O Si O O Si Si Si O O O Si O O Si O O O O O O Si Si O O O O O Si Si Si Si O Hf O O Hf O O O Hf Hf O O O Hf O Hf O Hf O O Hf O O O O Hf O O O O O Hf Hf O O Hf Hf O O Hf Hf O Hf O O Hf O O O O O O O O Hf O Hf O Hf O O O O O O Hf O O O Hf Hf Hf Nb O O O O O O O O Nb Nb O Na O Na Na O Nb O Na", "tags": "00111000011111000101011110011001010101110110101111110011011000000000001111222222211212111121222212111111212122222222212111122221112212121111211111111111111111111111", "positions_angstrom": [[10.264, 2.8, 5.407], [2.263, 7.018, 6.951], [6.303, 6.717, 12.148], [6.91, 0.475, 12.311], [3.973, 7.074, 10.894], [3.798, 2.827, 8.196], [10.419, 5.594, 7.446], [8.931, 3.667, 5.915], [3.517, 6.931, 5.948], [4.752, 7.258, 12.364], [6.25, 2.323, 9.23], [4.632, 2.655, 9.534], [7.648, 4.393, 11.56], [4.393, 1.09, 10.0], [2.628, 7.058, 8.531], [5.298, 7.05, 7.772], [6.586, 6.3, 8.364], [7.736, 9.873, 13.088], [7.691, 7.498, 8.429], [8.632, 6.652, 10.649], [1.378, 5.684, 6.768], [0.272, 3.121, 13.787], [4.13, 10.234, 12.966], [9.104, 2.659, 9.978], [0.755, 0.294, 10.943], [4.754, 1.205, 6.254], [3.985, 2.627, 6.592], [6.691, 10.454, 10.708], [1.116, 1.766, 13.29], [5.816, 10.239, 8.225], [1.142, 0.468, 6.037], [4.808, 8.894, 12.328], [9.658, 3.0, 8.477], [3.04, 0.487, 12.065], [2.437, 2.69, 6.043], [3.36, 4.282, 12.801], [10.167, 6.987, 8.223], [7.266, 5.882, 11.137], [4.272, 3.861, 10.489], [5.442, 0.724, 13.027], [7.506, 3.908, 5.129], [1.568, 8.217, 10.529], [5.925, 0.735, 9.528], [3.308, 9.922, 7.347], [10.029, 2.754, 15.159], [5.055, 7.336, 6.184], [0.67, 9.492, 9.961], [9.072, 7.517, 9.328], [6.306, 5.768, 9.826], [7.693, 1.878, 12.116], [9.624, 8.936, 9.864], [2.862, 4.111, 11.306], [1.452, 8.335, 6.443], [1.031, 9.946, 8.443], [2.516, 6.921, 10.156], [1.971, 2.746, 11.043], [5.306, 8.948, 5.961], [2.075, 5.419, 10.642], [7.605, 8.989, 16.369], [5.923, 6.235, 5.319], [10.247, 4.506, 8.629], [1.723, 9.815, 7.022], [6.281, 4.722, 5.89], [6.855, 5.044, 7.38], [4.933, 3.802, 5.962], [8.547, 2.899, 7.298], [9.44, 5.187, 6.225], [0.447, 2.175, 7.892], [0.943, 2.064, 6.322], [4.836, 10.209, 6.919], [1.698, 1.326, 11.82], [8.595, 3.068, 11.497], [0.609, 2.589, 20.084], [4.213, 9.26, 18.619], [0.631, 6.413, 23.808], [0.626, 8.854, 23.869], [9.38, 2.467, 23.446], [2.377, 6.462, 21.849], [4.126, 6.412, 23.806], [2.378, 1.214, 21.865], [2.377, 7.708, 23.438], [5.902, 6.65, 19.74], [9.819, 3.41, 12.492], [9.377, 9.187, 22.056], [3.244, 9.807, 14.252], [5.88, 2.466, 23.447], [4.136, 0.098, 20.245], [5.812, 1.494, 19.703], [1.19, 4.356, 14.247], [2.446, 6.64, 19.767], [5.874, 6.466, 21.848], [4.055, 2.62, 19.84], [0.63, 5.049, 22.331], [2.378, 3.932, 22.049], [7.628, 8.855, 23.871], [0.628, 3.611, 23.865], [7.696, 0.057, 20.185], [9.378, 7.71, 23.439], [7.581, 2.621, 19.853], [9.494, 8.294, 18.245], [5.845, 0.097, 18.285], [0.616, 7.76, 19.998], [1.218, 9.305, 16.367], [7.473, 4.055, 18.37], [4.128, 10.301, 22.347], [0.496, 0.043, 20.053], [9.38, 6.462, 21.852], [3.021, 5.121, 14.614], [7.629, 10.302, 22.349], [5.879, 3.937, 22.052], [7.629, 1.169, 23.824], [2.378, 2.464, 23.447], [0.628, 10.301, 22.348], [9.382, 3.932, 22.047], [7.631, 5.049, 22.328], [0.631, 1.167, 23.824], [4.126, 8.853, 23.867], [9.303, 1.483, 19.735], [4.129, 1.167, 23.822], [5.845, 5.333, 18.206], [4.113, 5.28, 20.115], [0.592, 5.308, 20.248], [9.511, 5.566, 18.221], [5.879, 9.191, 22.059], [7.632, 3.612, 23.862], [5.878, 1.218, 21.865], [5.877, 7.709, 23.438], [4.179, 8.857, 16.565], [7.571, 9.314, 18.384], [7.34, 1.093, 15.492], [4.128, 5.048, 22.33], [2.377, 9.187, 22.056], [7.705, 5.333, 20.137], [9.379, 1.213, 21.866], [2.136, 6.732, 15.489], [7.626, 6.414, 23.802], [5.767, 2.844, 18.094], [2.374, 1.485, 19.717], [9.79, 0.286, 15.375], [7.752, 3.511, 16.452], [4.127, 3.61, 23.863], [0.65, 4.042, 18.674], [4.039, 4.068, 18.26], [0.818, 9.232, 18.487], [2.696, 8.518, 15.63], [4.065, 6.734, 13.689], [7.777, 7.788, 19.924], [5.921, 8.104, 18.364], [2.218, 2.833, 18.093], [4.148, 7.807, 20.075], [8.931, 0.519, 17.921], [2.426, 8.041, 18.282], [2.28, 5.322, 18.246], [8.559, 9.485, 14.861], [9.408, 6.796, 19.686], [3.921, 4.189, 16.095], [5.72, 2.654, 15.734], [9.527, 8.051, 14.51], [10.246, 6.574, 15.98], [5.496, 8.483, 9.861], [9.503, 2.926, 18.147], [8.744, 1.828, 16.311], [2.464, 0.09, 18.291], [1.457, 1.004, 15.64]]}, "structure_after_r2SCAN": {"cell_angstrom": [10.5, 10.5, 29.0], "elements": "O Si O Si O O Si Si O Si O Si O O O O Si O O O O Si Si O O O Si O O O O O Si O O O O Si O O O O Si O O Si Si Si O O O Si O O Si O O O O O O Si Si O O O O O Si Si Si Si O Hf O O Hf O O O Hf Hf O O O Hf O Hf O Hf O O Hf O O O O Hf O O O O O Hf Hf O O Hf Hf O O Hf Hf O Hf O O Hf O O O O O O O O Hf O Hf O Hf O O O O O O Hf O O O Hf Hf Hf Nb O O O O O O O O Nb Nb O Na O Na Na O Nb O Na", "tags": "00111000011111000101011110011001010101110110101111110011011000000000001111222222211212111121222212111111212122222222212111122221112212121111211111111111111111111111", "positions_angstrom": [[10.264, 2.8, 5.407], [2.263, 7.018, 6.951], [6.289, 6.598, 12.167], [6.933, 0.402, 12.241], [3.975, 7.034, 10.874], [3.798, 2.827, 8.196], [10.419, 5.594, 7.446], [8.931, 3.667, 5.915], [3.517, 6.931, 5.948], [4.766, 7.211, 12.341], [6.309, 2.347, 9.123], [4.711, 2.707, 9.484], [7.746, 4.361, 11.563], [4.47, 1.166, 9.993], [2.628, 7.058, 8.531], [5.298, 7.05, 7.772], [6.586, 6.3, 8.364], [7.766, 9.704, 12.833], [7.691, 7.498, 8.429], [8.638, 6.645, 10.647], [1.378, 5.684, 6.768], [0.436, 2.968, 13.712], [4.172, 10.147, 12.892], [9.114, 2.619, 9.96], [0.781, 0.297, 10.888], [4.754, 1.205, 6.254], [3.985, 2.627, 6.592], [6.728, 10.452, 10.621], [1.337, 1.682, 13.191], [5.816, 10.239, 8.225], [1.142, 0.468, 6.037], [4.91, 8.834, 12.247], [9.658, 3.0, 8.477], [3.124, 0.317, 11.869], [2.437, 2.69, 6.043], [3.534, 4.293, 12.654], [10.167, 6.987, 8.223], [7.298, 5.833, 11.145], [4.356, 3.964, 10.361], [5.474, 0.661, 12.968], [7.506, 3.908, 5.129], [1.56, 8.19, 10.516], [5.971, 0.773, 9.486], [3.308, 9.922, 7.347], [10.38, 2.579, 15.155], [5.055, 7.336, 6.184], [0.672, 9.473, 9.956], [9.069, 7.516, 9.334], [6.352, 5.737, 9.819], [7.668, 1.835, 12.081], [9.625, 8.937, 9.848], [2.943, 4.105, 11.202], [1.452, 8.335, 6.443], [1.031, 9.946, 8.443], [2.513, 6.9, 10.152], [2.127, 2.693, 10.949], [5.306, 8.948, 5.961], [2.074, 5.386, 10.589], [7.869, 8.622, 15.976], [5.923, 6.235, 5.319], [10.247, 4.506, 8.629], [1.723, 9.815, 7.022], [6.281, 4.722, 5.89], [6.855, 5.044, 7.38], [4.933, 3.802, 5.962], [8.547, 2.899, 7.298], [9.44, 5.187, 6.225], [0.447, 2.175, 7.892], [0.943, 2.064, 6.322], [4.836, 10.209, 6.919], [1.836, 1.258, 11.71], [8.629, 2.993, 11.5], [0.765, 2.256, 19.661], [4.387, 8.92, 18.205], [0.785, 6.051, 23.387], [0.78, 8.493, 23.449], [9.534, 2.105, 23.026], [2.53, 6.1, 21.429], [4.28, 6.05, 23.386], [2.531, 0.852, 21.445], [2.53, 7.346, 23.018], [6.058, 6.303, 19.328], [9.869, 3.194, 12.494], [9.531, 8.825, 21.636], [3.264, 9.736, 14.14], [6.033, 2.105, 23.026], [4.298, -0.249, 19.825], [5.958, 1.133, 19.299], [1.288, 4.283, 13.984], [2.585, 6.306, 19.338], [6.028, 6.104, 21.428], [4.199, 2.271, 19.448], [0.784, 4.687, 21.91], [2.531, 3.57, 21.629], [7.782, 8.493, 23.451], [0.782, 3.249, 23.445], [7.865, -0.308, 19.761], [9.531, 7.348, 23.019], [7.714, 2.254, 19.464], [9.651, 7.894, 17.843], [6.026, -0.258, 17.874], [0.778, 7.415, 19.596], [1.24, 9.058, 16.03], [7.609, 3.691, 17.975], [4.282, 9.939, 21.927], [0.663, -0.294, 19.671], [9.534, 6.1, 21.432], [3.098, 4.982, 14.488], [7.783, 9.941, 21.929], [6.033, 3.575, 21.632], [7.783, 0.807, 23.404], [2.532, 2.102, 23.027], [0.782, 9.939, 21.927], [9.535, 3.571, 21.627], [7.785, 4.687, 21.908], [0.785, 0.806, 23.403], [4.28, 8.491, 23.447], [9.455, 1.136, 19.361], [4.283, 0.805, 23.402], [6.001, 4.986, 17.804], [4.267, 4.938, 19.704], [0.728, 4.957, 19.812], [9.663, 5.208, 17.794], [6.033, 8.829, 21.639], [7.785, 3.25, 23.441], [6.032, 0.856, 21.445], [6.031, 7.347, 23.018], [4.35, 8.522, 16.174], [7.739, 8.945, 17.996], [7.53, 0.751, 15.191], [4.281, 4.686, 21.91], [2.531, 8.825, 21.636], [7.872, 4.978, 19.709], [9.532, 0.852, 21.446], [2.083, 6.482, 15.34], [7.78, 6.052, 23.382], [5.913, 2.488, 17.692], [2.52, 1.138, 19.312], [9.977, 0.123, 14.91], [7.928, 3.178, 16.051], [4.281, 3.248, 23.443], [0.79, 3.686, 18.238], [4.2, 3.717, 17.912], [0.935, 8.903, 18.113], [2.759, 8.23, 15.4], [4.004, 6.781, 13.665], [7.937, 7.43, 19.532], [6.098, 7.752, 17.951], [2.36, 2.462, 17.661], [4.288, 7.456, 19.63], [9.198, 0.129, 17.543], [2.557, 7.713, 17.809], [2.43, 4.966, 17.849], [8.756, 9.254, 14.485], [9.565, 6.416, 19.276], [4.074, 3.905, 15.778], [5.888, 2.34, 15.326], [9.713, 7.855, 13.989], [10.182, 6.409, 15.674], [5.498, 8.517, 9.895], [9.592, 2.575, 17.804], [8.948, 1.5, 16.004], [2.625, -0.253, 17.887], [1.753, 0.823, 15.593]]}, "run_times": ["melt and quench of 2 cells with the learned potential PET-MAD, 64 runs (164 atoms): 2,143 to 8,063 s each on 4 vCPUs (AMD EPYC, Intel Xeon).", "r²SCAN relaxation, 127 runs (164 atoms): 98 to 1,112 s each on 16 vCPUs (AMD EPYC, Intel Xeon).", "HSE06 single point, 3 runs (164 atoms): 463 to 929 s each on 16 vCPUs (AMD EPYC, Intel Xeon)."]}